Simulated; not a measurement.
{"formula": "Ag6W3O8(TeO3)4", "space_group": "C2/c", "property": "point defect", "of": {"defect": "W vacancy", "site_is_one_of": [["W", "4e", 0, 0.5645, 0.25], ["W", "8f", 0.1648, 0.3074, 0.344]]}, "method": {"name": "HSE06 supercell at one k-point, with the atoms held where r²SCAN left them after a search in PBEsol, and corrected for its size", "program": "VASP 6.6.1, with our DFT code for the band gap and the permittivities, and pydefect 0.10.1 for the correction"}, "notes": ["Charges from +2 to −6 were calculated, in a supercell of 132 atoms whose images lie 11.7 Å apart. There, at one mean-value k-point, away from Γ, VASP relaxed 75 defect structures with PBEsol, and then, with r²SCAN, the best at each charge that the defect held. A relaxation stops, often at its first step in the second functional, once it is predicted to gain under 4 meV more in the first or 8 meV in the second, and that gain is counted. One that runs out of steps may have up to 50 meV left. The size correction (after Kumagai and Oba) uses a static permittivity of 17 to 28 by axis.", "The remaining notes are on the crystal's structure and ground state.", "r²SCAN puts Cu's and Ag's filled d levels too high, so such a compound's gap is typically 0.8 to 1.5 eV too narrow, and can close.", "With spin–orbit coupling a gap in r²SCAN is usually too narrow, so it needn't be nearer the real one than the gap without."], "caution": "Some of these results are doubtful; see the notes after them.", "structure": {"cell": {"a": 29.822, "b": 6.733, "c": 9.532, "beta": 91.77}, "sites": [["Ag", "8f", 0.0289, 0.1014, 0.4054], ["Ag", "8f", 0.1062, 0.15, 0.7025], ["Ag", "8f", 0.1846, 0.1819, 0.9814], ["W", "4e", 0, 0.5645, 0.25], ["W", "8f", 0.1648, 0.3074, 0.344], ["Te", "8f", 0.08, 0.3584, 0.037], ["Te", "8f", 0.2293, 0.3687, 0.6455], ["O", "8f", 0.0296, 0.3053, 0.1482], ["O", "8f", 0.0329, 0.2726, 0.6518], ["O", "8f", 0.0463, 0.4968, 0.8893], ["O", "8f", 0.0828, 0.1156, 0.9465], ["O", "8f", 0.1248, 0.1861, 0.2304], ["O", "8f", 0.1473, 0.4392, 0.8369], ["O", "8f", 0.1499, 0.2374, 0.5163], ["O", "8f", 0.2075, 0.367, 0.1743], ["O", "8f", 0.2091, 0.0567, 0.336], ["O", "8f", 0.2278, 0.4119, 0.4474]], "relaxed_in": "r²SCAN", "starting_structure": "a measured one from the Crystallography Open Database"}, "values": {"stable_charges": null, "transition_levels": null}, "ground_state": {"method": "r²SCAN", "program": "our DFT code", "energy_above_hull_meV_per_atom": 10, "magnetic_order": "none"}, "notes_on_the_results": {"notes": ["VASP then ran HSE06 on six of the defect's structures and on the perfect cell, with the atoms held. Those are the states that were stable in r²SCAN or might become so, and the hybrid hasn't tested any other charge. The valence-band top is the perfect cell's highest level, moved by r²SCAN's step from its k-point to the true top, and the gap of 3.9 eV is HSE06's by our DFT code. These values leave out spin–orbit coupling, which narrows the ground state's gap by 0.11 eV.", "Its levels in HSE06 aren't settled, since not every run finished soundly.", "Counting from the valence-band top, the study from r²SCAN's energies, in the same gap, has (+1/−2) unsettled at 0.55 eV; (−2/−6) unsettled at 1.76 eV. Not all of that study's levels are settled.", "These further numbers aren't settled. By HSE06's own states, at +1, −2, −4, −5 and −6, (+1/−2) lies 0.61 eV above the valence-band top, the metastable (−5/−6) lies 1.40 eV above the valence-band top and (−2/−6) lies 1.86 eV above the valence-band top.", "The remaining notes are on the crystal's structure and ground state.", "The ground state's band edges weren't searched for again with spin–orbit coupling, so its gap with that may be too wide."], "on_the_method": {"known_error": "This sort of defect wasn't checked systematically, but donors' levels deeper than 0.1 eV were 0.3 eV from measured ones on average, and anion vacancies' 0.5 eV."}}, "run_times": {"this_property": ["Our DFT code, r²SCAN single point (66 atoms, 15 k-points): 19 s on 16 vCPUs (AMD EPYC).", "Our DFT code, HSE06 single point with band energies (66 atoms, 6 k-points, bands at 5 k-points): 8.6 min on 32 vCPUs (AMD EPYC).", "Our DFT code, r²SCAN single point with band energies (66 atoms, 25 k-points, bands at 4 k-points): 22 s on 16 vCPUs (AMD EPYC).", "Our DFT code, r²SCAN DFPT Γ-point phonons, permittivity and Born charges with their ground state (66 atoms, 25 k-points, further k-points of its own for the field's response): 34 min on 16 vCPUs (AMD EPYC).", "pydefect, finite-size charge corrections, 92 runs: 2 to 8 s each on 4 vCPUs, summing to 4.3 min.", "Its runs, timed or not, include those on the perfect crystal, and the semilocal search for the defect's structures."]}}